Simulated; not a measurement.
{"formula": "BaPt2Ga2", "space_group": "Fddd", "property": "optical response and colour of a metal", "method": {"name": "r²SCAN", "program": "dft", "known_error": "In our tests on 21 metals, its reflectance near 633 nm missed the measured one by 4 percentage points in the median, but by 19 to 28 in copper, TiN and AuAl₂, and in an earlier test by 38 in VN."}, "notes": ["The spectrum is that of independent particles, without local fields or spin–orbit coupling. The free electrons' damping isn't calculated, but taken as 0.1 eV. The transitions between bands are smeared by 0.1 eV, and their lifetimes, which would smooth peaks and dips, are left out.", "A reflectance is a flat surface's at normal incidence, and the colour is that of its mirror reflection in daylight. They and ε are means over polarisations. The film is free-standing and has that mean ε, and the sunlight is AM1.5G. The sphere is far smaller than the wavelength, and a value for a range is a mean over photon energy.", "The lowest plasmon is taken as the first energy at which ε₁ rises through zero with an ε₂ under 2, or under 5 if that zero is sharp. The strongest peak of energy loss can lie far higher. Over 8 eV ε₁ often grazes zero, so the plasmon can be many eV wide, and another zero could have counted. Its energy hasn't been tested against measurement."], "caution": "The crystal's structure or ground state is in some doubt; see the notes after the results.", "structure": {"origin_choice": 2, "cell": {"a": 6.454, "b": 9.683, "c": 14.786}, "sites": [["Ba", "8a", 0.125, 0.125, 0.125], ["Pt", "16g", 0.125, 0.125, 0.4805], ["Ga", "16f", 0.125, 0.4799, 0.125]], "relaxed_in": "r²SCAN", "starting_structure": "a calculated one from the Alexandria database"}, "values": {"unscreened_plasma_energy_of_free_electrons_eV": 2.47, "least_unscreened_plasma_energy_over_polarisations_eV": 1.81, "polarisation_of_plasmon_and_onset": "along c", "lowest_plasmon_eV": 12.04, "interband_onset_eV": null, "reflectance_percent": {"450 nm": 43, "550 nm": 44, "633 nm": 49, "650 nm": 50}, "permittivity_at_633_nm": {"ε1": 0.06, "ε2": 12}, "interband_ε2": {"0.5 eV": 45, "0.75 eV": 42, "1 eV": 37, "1.25 eV": 23, "1.5 eV": 17, "2 eV": 12, "3 eV": 8.5, "5 eV": 6.3}, "colour_CIELAB": {"L*": 73, "a*": 3, "b*": 3, "C*": 4}, "sunlight_absorbed_by_an_opaque_piece_percent": 48, "daylight_through_a_10_nm_film_percent": 36, "width_of_hyperbolic_range_eV": 0.0, "absorption_of_a_small_sphere_in_water_um2_per_um3": {"400 to 700 nm": 21, "700 to 1350 nm": 6.2}, "mean_interband_ε2_from_800_to_2500_nm": 33}, "ground_state": {"method": "r²SCAN", "program": "dft", "energy_above_hull_meV_per_atom": 18, "magnetic_order": "none"}, "notes_on_the_results": {"notes": ["The free electrons' plasma energy is 2.47 eV (2.4 along a, 1.8 along b and 3.0 along c). The plasmon is given for light polarised along c, where the crystal conducts best. That polarisation's ε₁ first rises through zero at 0.39 eV, but with an ε₂ of 62 that is too damped to count as a plasmon. The lowest zero that is sharp, or has little loss, is the plasmon at 12.04 eV.", "Up to 8 eV, the mean ε₂ of the transitions between bands has a local peak of 51 at 0.6 eV. For light polarised along c, the ε₂ of the transitions between bands is already over 1 at 0.3 eV, the lowest energy that is looked at, so no onset is given. A clear window, in which it stays under 1 just above the plasmon, is looked for only where the plasmon lies under 5 eV.", "At 633 nm, by axis, ε is −1.0 + 10i along a, 7.9 + 15i along b and −6.6 + 11i along c. Depending on the polarisation, it reflects 45% along a, 43% along b and 59% along c, a contrast of 16 points.", "The absorption of a small sphere of it in water has no strong, clear peak between 0.5 and 5 eV, but rises to 68 μm² per μm³ by 5 eV. The sphere's plasmon needs ε₁ near −3.5 and a small ε₂.", "From 5.21 eV to 7.95 eV, ε₁ is negative for one polarisation and positive for another, and that is the widest of several such stretches. But to count as hyperbolic it has to be larger in size than ε₂ in both, and no such range is 0.05 eV wide. Within that stretch it comes nearest at 6.20 eV, where ε is 0.51 + 4.7i along a, 0.75 + 4.6i along b and −0.94 + 4.4i along c.", "The remaining notes are on the crystal's structure and ground state.", "The crystal lies 18 meV per atom above another structure of this formula, one from the Materials Project in space group P2_1/c."]}, "run_times": {"this_property": ["r²SCAN single point with independent-particle optics (10 atoms, 252 k-points, 168 bands, k·p interpolation between the k-points): 3.0 min on 4 vCPUs (AMD EPYC)."]}}